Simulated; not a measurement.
{"material": "amorphous Ge₄₃Te₃₃Se₂₄", "nominal_atomic_percent": {"Ge": 43.0, "Se": 24.0, "Te": 33.0}, "how_its_cells_were_made": "A learned potential (a NEP) cooled 6 melts of about 100 atoms (starting temperature 1200 K) at 0.7 K/ps, under 0.3 GPa, and another, PET-MAD, annealed them. VASP, in r²SCAN+rVV10 without spin, then relaxed each glass's atoms and volume at 0 K. The melts were cooled under a load, which was chosen to bring six trial glasses near their measured densities. So fast a quench leaves more disorder than a real glass has, and the composition may really crystallise or unmix.", "cell": "Number 5 of 6. One cell's values scatter about the glass's.", "atoms_in_the_cell": {"Ge": 43, "Se": 24, "Te": 33}, "structure": {"method": "A learned potential's quench, last relaxed in r²SCAN+rVV10 by our DFT code.", "cubic_cell_side_angstrom": 14.427, "positions_angstrom": {"Ge": [[1.87, 0.14, 11.94], [11.72, 6.36, 14.13], [6.46, 8.19, 9.92], [3.48, 12.61, 0.66], [3.45, 3.57, 4.16], [5.53, 14.4, 5.89], [6.8, 3.15, 6.37], [0.02, 5.43, 2.35], [12.27, 8.15, 5.83], [3.99, 12.32, 3.23], [9.89, 3.77, 1.4], [9.56, 6.92, 2.52], [3.26, 3.79, 1.52], [1.97, 7.59, 9.58], [3.45, 4.5, 8.05], [10.89, 12.08, 6.02], [9.9, 6.74, 8.01], [12.42, 11.59, 3.91], [5.51, 9.7, 12.93], [5.35, 7.09, 0.63], [12.18, 3.0, 0.64], [1.45, 4.68, 11.3], [6.37, 5.24, 3.53], [2.14, 10.81, 11.79], [2.23, 12.49, 6.48], [13.73, 6.16, 8.18], [11.02, 0.94, 11.96], [5.15, 10.83, 6.08], [4.37, 6.49, 6.57], [9.45, 0.11, 0.83], [9.52, 1.21, 4.33], [9.42, 2.96, 9.35], [3.16, 1.76, 0.03], [13.23, 10.15, 13.9], [10.94, 0.68, 8.31], [2.82, 8.37, 1.02], [13.77, 14.34, 6.48], [0.76, 6.03, 4.74], [9.37, 5.81, 11.26], [9.36, 13.63, 11.33], [9.68, 10.38, 13.1], [7.14, 2.21, 12.01], [0.08, 13.85, 10.22]], "Se": [[0.13, 6.96, 10.88], [9.48, 4.67, 3.57], [4.45, 12.44, 7.7], [8.2, 2.14, 1.0], [8.95, 8.01, 10.03], [11.37, 11.4, 0.22], [9.09, 3.19, 6.87], [4.84, 0.27, 0.85], [12.55, 6.83, 1.87], [1.18, 3.6, 5.07], [6.74, 7.69, 13.1], [11.99, 8.22, 8.22], [9.34, 5.8, 0.12], [11.03, 5.03, 9.49], [3.11, 8.82, 12.89], [3.53, 12.73, 12.08], [9.56, 13.51, 2.91], [1.11, 0.53, 14.21], [6.69, 5.52, 6.19], [9.66, 2.81, 12.34], [12.78, 5.82, 5.61], [14.22, 11.27, 11.97], [1.47, 7.29, 7.27], [14.07, 13.45, 4.28]], "Te": [[6.96, 7.79, 2.74], [3.11, 0.02, 4.65], [12.51, 12.67, 8.07], [7.22, 4.37, 10.18], [1.51, 0.28, 8.04], [3.73, 6.31, 3.94], [13.85, 2.86, 2.58], [10.5, 11.45, 10.63], [1.04, 3.7, 8.76], [2.61, 10.07, 9.36], [0.44, 9.85, 1.38], [9.97, 8.77, 4.67], [12.34, 2.03, 6.44], [5.63, 10.88, 0.78], [3.22, 10.07, 4.54], [6.73, 1.84, 4.11], [11.97, 0.43, 14.41], [11.79, 8.36, 12.47], [12.84, 4.38, 12.93], [6.37, 10.77, 10.77], [5.65, 4.43, 0.55], [6.24, 8.72, 7.11], [3.62, 2.15, 11.88], [3.86, 5.86, 10.38], [14.0, 9.96, 5.38], [13.07, 1.72, 10.51], [4.9, 2.2, 7.91], [9.09, 14.0, 6.46], [6.53, 12.24, 4.33], [8.11, 13.03, 13.57], [9.39, 10.19, 7.06], [7.49, 0.41, 9.96], [1.78, 5.75, 0.33]]}}, "density": {"method": "The volume that VASP's r²SCAN+rVV10 gave after the learned potential's quench.", "known_error": "It was about 4% under the measured density in 32 chalcogenide glasses and films.", "g_per_cm3": 5.1}, "thermal_conductivity": {"method": "Calculated by the harmonic theory of Allen and Feldman, in r²SCAN+rVV10 without spin, by our plane-wave PAW DFT code. That relaxed the cell's atoms again at its volume, to 0.003 eV/Å, and found its force constants by perturbation theory, at 300 eV and Γ. They were interpolated to 4×4×4 wavevectors. The long-ranged forces of the Born charges are left out in this cell, where the filled and empty levels at that k-point, which may be a defect's, lie within 0.5 eV, and the levels there are smeared by 0.05 eV. A mode's diffusivity sums its couplings to the others by the heat flux, and we gave that sum's delta function a Gaussian's standard deviation of 0.35 meV, which is four spacings of the lower half of the modes. The modes have Bose–Einstein statistics, and the structure is frozen at every temperature. Anharmonicity, the long free paths of sound waves, any electrons' heat and a film's interfaces are left out.", "known_error": "It usually reads low, and it failed its check on changes. For about 35 chalcogenide glasses and films at room temperature, it gave a median of about 0.75 of the measured value, and 0.6 to 1.15 for eight in ten. Most bulk selenides read about 0.7, as did Ge₂Sb₂Te₅, the best-measured film, while one laboratory's films and two Te-rich glasses mostly read high. It followed the changes among bulk Ge–Ga–Se glasses, but among like tellurides it did worse than assuming none. Other temperatures are unchecked, and many such glasses soften or crystallise below 600 K.", "at_300_k_w_per_m_k": 0.153, "along_x_y_and_z_at_300_k_w_per_m_k": [0.155, 0.162, 0.142], "by_temperature_w_per_m_k": {"100 K": 0.141, "150 K": 0.148, "200 K": 0.151, "250 K": 0.152, "300 K": 0.153, "400 K": 0.154, "500 K": 0.154, "600 K": 0.154}}, "run_times": ["r²SCAN+rVV10 relaxation, perturbation theory and Allen–Feldman sums in our DFT code (100 atoms): 1,113 s on 16 vCPUs (AMD EPYC)."]}